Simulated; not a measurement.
{"formula": "Nb3Mo2Fe", "space_group": "Cmmm", "property": "orbital make-up of the electronic states", "method": {"name": "r²SCAN, with Löwdin's projections of the states", "program": "our DFT code", "known_error": "In our tests on 61 crystals, our DFT code and VASP agreed within 0.05 eV on a centre and 1 point on a share nine times in ten, but another choice of orbitals often changes a share by 10 to 60% of itself, and typically moves a centre by 0.1 eV, or by 0.3 for an early metal's d and 0.7 for a metal's p."}, "notes": ["Our DFT code projects the states on free atoms' orbitals, made orthogonal by Löwdin's method, and our own script averages over energy, so counts and shares are approximate.", "A shell's centre is the mean energy of the middle 80% of its filled states, over all its element's atoms, and its marks are the means around their 10% and 90% points. Its count includes its share of the bonds, so a formally empty shell has one too.", "Energies are from the Fermi level, and states are counted down to −12 eV, or −17 for Nb 4d and Mo 4d. A shell may have gaps between its marks, so its centre is a mean and needn't be a level. Weight in a distant band can pull a mark far out, and the centre too.", "Densities of states are of both spins, and are converged to about 5%, except beside narrow peaks and in dips. Those at the Fermi level are averaged over about 0.1 eV, so beside a steep edge they take in its tail.", "The rest of the states lies in shells that aren't named, such as most elements' outer s, or in no orbital, as between the atoms. Most metals' empty p shells aren't projected on, so their neighbours' counts and shares take in part of that weight.", "The remaining notes are on the crystal's structure and ground state.", "r²SCAN puts the magnetic metals Cr, Fe and Co too low in energy beside many of their compounds, so one that has been made can seem unstable, most of all where that element is among its competing phases.", "r²SCAN can give a metal moments that are too large, or that the real one lacks, and can choose the wrong order."], "structure": {"cell": {"a": 4.512, "b": 13.553, "c": 6.325}, "sites": [["Nb", "4k", 0, 0, 0.2509], ["Nb", "8n", 0, 0.3326, 0.2525], ["Mo", "2b", 0.5, 0, 0], ["Mo", "2c", 0.5, 0, 0.5], ["Mo", "4i", 0, 0.1674, 0], ["Fe", "4j", 0, 0.1671, 0.5]], "relaxed_in": "r²SCAN", "starting_structure": "a calculated one from the Alexandria database"}, "values": {"filled_shells": {"Nb 4d": {"electrons_per_atom": 4.2, "centre_eV": -2.27, "lower_mark_eV": -4.0, "upper_mark_eV": -0.6}, "Mo 4d": {"electrons_per_atom": 5.3, "centre_eV": -2.15, "lower_mark_eV": -3.9, "upper_mark_eV": -0.6}, "Fe 3d": {"electrons_per_atom": 6.7, "centre_eV": -2.28, "lower_mark_eV": -3.7, "upper_mark_eV": -0.6}}, "states_at_the_fermi_level_per_eV_per_atom": 0.62, "mean_states_per_eV_per_atom_in_ranges_from_the_fermi_level": {"−1.5 to 0 eV": 1.18, "−0.3 to 0 eV": 0.69, "0 to 0.3 eV": 0.69, "0 to 1.5 eV": 0.63}, "shares_at_the_fermi_level_percent": {"Nb 4d": 37, "Mo 4d": 28, "Fe 3d": 18, "the rest": 17}, "states_at_the_fermi_level_per_eV_per_atom_of_its_element": {"Nb 4d": 0.46, "Mo 4d": 0.52, "Fe 3d": 0.66}}, "ground_state": {"method": "r²SCAN", "program": "our DFT code", "energy_above_hull_meV_per_atom": 60, "magnetic_order": "ferromagnetic"}, "notes_on_the_results": {"notes": ["Within 1.5 eV of the Fermi level the density of states, per eV and atom and averaged over about 0.1 eV, is highest (1.45) at −1.05 eV. Within 1.5 eV of the Fermi level it is lowest (0.44) at +0.80 eV."]}, "run_times": {"this_property": ["Our DFT code, r²SCAN single point with density of states (12 atoms, 384 k-points, 2,475-point k-mesh for the density of states, spin-polarised): 87 s on 16 vCPUs (AMD EPYC)."]}}